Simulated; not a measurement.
{"formula": "YFe12", "space_group": "I4/mmm", "property": "Bader charges", "method": {"name": "r²SCAN, with Bader's analysis of the density", "program": "our DFT code", "known_error": "In our tests on over 100 crystals, our DFT code's and VASP's mean charges of an element differed by 0.01 e in the median, and by about 0.3 e at most, in perchlorates, where our DFT code's match a calculation with all the electrons."}, "notes": ["Sites are numbered by element in the order of the structure's list, and are given only where an element's atoms differ by 0.05 e or more.", "A Bader charge is not an oxidation state: in a salt it's usually smaller, and in an alloy it also counts how the atoms share the space.", "Our own script averages the atoms' charges, and gives any maximum of the density on a bond between two like atoms of a non-metal or metalloid to those atoms.", "Electrons between the atoms, as in an electride, count as an atom's unless the density has a maximum there.", "The remaining notes are on the crystal's structure and ground state.", "r²SCAN puts the magnetic metals Cr, Fe and Co too low in energy beside many of their compounds, so one that has been made can seem unstable, most of all where that element is among its competing phases.", "r²SCAN can give a metal moments that are too large, or that the real one lacks, and can choose the wrong order."], "structure": {"cell": {"a": 8.47, "c": 4.78}, "sites": [["Y", "2a", 0, 0, 0], ["Fe", "8f", 0.25, 0.25, 0.25], ["Fe", "8i", 0.3583, 0, 0], ["Fe", "8j", 0.2729, 0.5, 0]], "relaxed_in": "r²SCAN", "starting_structure": "a calculated one from the Materials Project"}, "values": {"mean_charges_e": {"Y": 1.68, "Fe": -0.14}, "charges_of_unlike_sites_e": {"Fe1": -0.28, "Fe2": 0.06, "Fe3": -0.2}, "mean_basin_volumes_Å3": {"Y": 14.3, "Fe": 13.1}}, "ground_state": {"method": "r²SCAN", "program": "our DFT code", "energy_above_hull_meV_per_atom": 33, "magnetic_order": "ferromagnetic"}, "run_times": {"this_property": ["Our DFT code, r²SCAN single point with Bader charges (13 atoms, 648 k-points, spin-polarised): 36 s on 16 vCPUs (AMD EPYC)."]}}